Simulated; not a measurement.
{"formula": "Ca2ZnWN4", "space_group": "Pmn2_1", "property": "dielectric response", "method": {"name": "r²SCAN perturbation theory, at 0 K", "program": "dft", "known_error": "In our tests against measurements, in r²SCAN, electronic permittivities over 5, in transition metals' compounds, were typically 16% too high (12 crystals), and static ones under 20 in those compounds were 13% off (10, mostly measured at room temperature)."}, "notes": ["The indices and the reflectance, at normal incidence, hold well below the gap and above the vibrations, and the polarisability is by Clausius and Mossotti's relation. A single permittivity is a mean over directions, and the single index and the reflectance follow from the mean electronic permittivity. The principal indices are listed lowest first, and the birefringence is their spread.", "Tensors have x along a and y in the plane of a and b, and a Born tensor is that of the atom at its site's listed position, with a row for each direction of the field. An element's sites are numbered in the structure's order.", "The listed frequencies are harmonic, at Γ and transverse, with each degenerate set given once. Stability away from Γ wasn't calculated.", "The values leave out spin–orbit coupling.", "The remaining notes are on the crystal's structure and ground state.", "The gap in r²SCAN is typically 20 to 30% too narrow, by our tests."], "caution": "Some of these results are doubtful; see the notes after them.", "values": {"static_permittivity": 11.8, "electronic_permittivity": 5.24, "ionic_permittivity": 6.52, "refractive_index": 2.29, "principal_refractive_indices": [2.191, 2.29, 2.379], "birefringence": 0.188, "reflectance_below_the_gap": 0.153, "electronic_polarisability_Å3_per_formula_unit": 16.9, "static_permittivity_tensor": [[14.6, 0, 0], [0, 8.88, 0], [0, 0, 11.8]], "electronic_permittivity_tensor": [[5.66, 0, 0], [0, 4.8, 0], [0, 0, 5.25]], "born_charges_e": [{"site": "Ca", "mean": 2.35, "tensor": [[2.04, 0.2, -0.07], [-0.14, 2.66, 0.14], [0.23, 0.32, 2.35]]}, {"site": "Zn", "mean": 2.21, "tensor": [[2.97, 0, 0], [0, 1.44, -0.14], [0, 0.52, 2.22]]}, {"site": "W", "mean": 3.19, "tensor": [[3.7, 0, 0], [0, 2.52, -0.17], [0, -0.64, 3.35]]}, {"site": "N1", "mean": -2.39, "tensor": [[-1.63, 0, 0], [0, -3.25, 0.75], [0, 1.37, -2.28]]}, {"site": "N2", "mean": -2.42, "tensor": [[-1.59, 0, 0], [0, -1.31, -0.26], [0, -0.25, -4.37]]}, {"site": "N3", "mean": -2.65, "tensor": [[-3.77, -1.25, -0.53], [-0.72, -2.37, -0.23], [-0.41, -0.29, -1.81]]}], "infrared_active_frequencies_cm-1": [106, 120, 124, 132, 151, 165, 179, 189, 199, 201, 213, 224, 259, 269, 282, 289, 340, 358, 360, 380, 399, 430, 461, 463, 482, 483, 497, 515, 643, 712, 757, 759, 773, 907, 915], "permittivity_that_each_adds": [0.03, 0.0, 0.0, 1.12, 0.07, 0.33, 0.05, 0.15, 0.35, 0.87, 0.13, 0.23, 0.18, 0.15, 0.08, 0.06, 0.0, 0.15, 0.0, 0.0, 0.18, 0.29, 0.17, 0.31, 0.12, 0.0, 0.01, 0.02, 0.73, 0.02, 0.4, 0.21, 0.06, 0.0, 0.02], "other_optical_frequencies_cm-1": [93, 126, 137, 170, 237, 311, 366, 456, 496, 689], "highest_polar_longitudinal_frequency_cm-1": 925}, "structure": {"cell": {"a": 6.98, "b": 6.327, "c": 5.475}, "sites": [["Ca", "4b", 0.2477, 0.1827, 0], ["Zn", "2a", 0, 0.3376, 0.4849], ["W", "2a", 0, 0.6608, 0.9805], ["N", "2a", 0, 0.3963, 0.1231], ["N", "2a", 0, 0.6231, 0.6468], ["N", "4b", 0.2292, 0.8104, 0.0544]], "relaxed_in": "r²SCAN", "starting_structure": "a calculated one from the Alexandria database"}, "ground_state": {"method": "r²SCAN", "program": "dft", "energy_above_hull_meV_per_atom": 58, "magnetic_order": "none"}, "notes_on_the_results": {"notes": ["Of the 6.52 that the ions add to the mean permittivity, 1.12 comes from the vibration at 132 cm⁻¹ (kinetic energy 75% Zn and 13% Ca), 0.87 from that at 201 cm⁻¹ (72% Ca and 24% W) and 0.73 from that at 643 cm⁻¹ (89% N and 11% W). The polar vibrations' mean frequency, weighted by what each adds and taken over inverse squares, is 216 cm⁻¹.", "The lowest optical vibration's kinetic energy is 40% W, 36% Zn, 13% Ca and 11% N, and the highest one's 99% N.", "In this method a strain lowers the structure's energy, so it is mechanically unstable, and these values are for it undistorted.", "The remaining notes are on the crystal's structure and ground state.", "The crystal lies 58 meV per atom above another structure of this formula, one from our own calculations in space group P2_1/m."]}, "run_times": {"this_property": ["r²SCAN DFPT Γ-point phonons, permittivity and Born charges with their ground state (16 atoms, 72 k-points, further k-points of its own for the field's response): 29 s on 16 vCPUs (AMD EPYC)."]}}